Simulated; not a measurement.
{"formula": "C14H6CaCuN2O8", "space_group": "P2_1/c", "property": "Bader charges", "method": {"name": "r²SCAN+rVV10, with Bader's analysis of the density", "program": "our DFT code", "known_error": "In our tests on over 100 crystals, our DFT code's and VASP's mean charges of an element differed by 0.01 e in the median, and by about 0.3 e at most, in perchlorates, where our DFT code's match a calculation with all the electrons."}, "notes": ["Sites are numbered by element in the order of the structure's list, and are given only where an element's atoms differ by 0.05 e or more.", "A Bader charge is not an oxidation state: in a salt it's usually smaller, and in an alloy it also counts how the atoms share the space.", "Our own script averages the atoms' charges, and gives any maximum of the density on a bond between two like atoms of a non-metal or metalloid to those atoms.", "The remaining notes are on the crystal's structure and ground state.", "r²SCAN binds monovalent Cu in oxides too weakly against divalent Cu and the metal, by about 0.1 eV for each Cu atom in our test against measurement. So it makes Cu₂O unstable against CuO and Cu, though the real one is stable.", "Without a U, the gap in r²SCAN+rVV10 of a compound with moments on an open d shell can be several times too narrow.", "r²SCAN+rVV10 can choose the wrong magnetic order, or give one to a crystal that really has none."], "caution": "The crystal's structure or ground state is in some doubt; see the notes after the results.", "structure": {"cell": {"a": 4.845, "b": 15.169, "c": 9.469, "beta": 105.25}, "sites": [["Ca", "2a", 0, 0, 0], ["Cu", "2d", 0.5, 0, 0.5], ["C", "4e", 0.1515, 0.0199, 0.6792], ["C", "4e", 0.1823, 0.1856, 0.7264], ["C", "4e", 0.2598, 0.1109, 0.6622], ["C", "4e", 0.2806, 0.2331, 0.192], ["C", "4e", 0.4404, 0.642, 0.4456], ["C", "4e", 0.4605, 0.2294, 0.0991], ["C", "4e", 0.4645, 0.6923, 0.9574], ["O", "4e", 0.0268, 0.5089, 0.7489], ["O", "4e", 0.2285, 0.6411, 0.499], ["O", "4e", 0.2431, 0.5414, 0.1114], ["O", "4e", 0.4176, 0.0762, 0.0735], ["N", "4e", 0.4327, 0.1151, 0.5722], ["H", "4e", 0.0432, 0.1795, 0.7989], ["H", "4e", 0.2181, 0.1721, 0.2346], ["H", "4e", 0.3246, 0.6915, 0.0297]], "relaxed_in": "r²SCAN+rVV10", "starting_structure": "a measured one from the Crystallography Open Database"}, "values": {"mean_charges_e": {"Ca": 1.68, "Cu": 1.17, "C": 0.66, "O": -1.27, "N": -1.33, "H": 0.12}, "charges_of_unlike_sites_e": {"C1": 1.77, "C2": 0.0, "C3": 0.51, "C4": 0.0, "C5": 1.79, "C6": 0.0, "C7": 0.54, "O1": -1.29, "O2": -1.29, "O3": -1.2, "O4": -1.3}, "mean_basin_volumes_Å3": {"Ca": 12.0, "Cu": 11.0, "C": 8.2, "O": 16.3, "N": 12.9, "H": 6.0}}, "ground_state": {"method": "r²SCAN+rVV10", "program": "our DFT code", "energy_above_hull_meV_per_atom": 191, "magnetic_order": "ferromagnetic", "kind_of_order_is_decided_in_this_method": false}, "notes_on_the_results": {"notes": ["The remaining notes are on the crystal's structure and ground state.", "The magnetic order is undecided, since the lowest states are too close to rank with confidence."]}, "run_times": {"this_property": ["Our DFT code, r²SCAN+rVV10 single point with Bader charges (64 atoms, 64 k-points, spin-polarised): 2.1 min on 16 vCPUs (AMD EPYC)."]}}